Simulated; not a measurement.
{"formula": "La2ThS5", "space_group": "Pnma", "property": "Bader charges", "method": {"name": "r²SCAN, with Bader's analysis of the density", "program": "our DFT code", "known_error": "In our tests on over 100 crystals, our DFT code's and VASP's mean charges of an element differed by 0.01 e in the median, and by about 0.3 e at most, in perchlorates, where our DFT code's match a calculation with all the electrons."}, "notes": ["Sites are numbered by element in the order of the structure's list, and are given only where an element's atoms differ by 0.05 e or more.", "A Bader charge is not an oxidation state: in a salt it's usually smaller, and in an alloy it also counts how the atoms share the space.", "Our own script averages the atoms' charges, and gives any maximum of the density on a bond between two like atoms of a non-metal or metalloid to those atoms.", "The values leave out spin–orbit coupling.", "The remaining notes are on the crystal's structure and ground state.", "The gap in r²SCAN is typically 20 to 30% too narrow, by our tests."], "structure": {"cell": {"a": 12.184, "b": 8.385, "c": 7.647}, "sites": [["La", "8d", 0.1767, 0.001, 0.0227], ["Th", "4c", 0.0087, 0.25, 0.5721], ["S", "4c", 0.0022, 0.25, 0.9549], ["S", "4c", 0.1878, 0.25, 0.3324], ["S", "4c", 0.2847, 0.25, 0.8045], ["S", "8d", 0.0974, 0.5403, 0.6625]], "relaxed_in": "r²SCAN", "starting_structure": "a calculated one from the Materials Project"}, "values": {"mean_charges_e": {"La": 1.94, "Th": 2.37, "S": -1.25}, "charges_of_unlike_sites_e": {"S1": -1.27, "S2": -1.27, "S3": -1.28, "S4": -1.22}, "mean_basin_volumes_Å3": {"La": 20.8, "Th": 20.0, "S": 26.7}}, "ground_state": {"method": "r²SCAN", "program": "our DFT code", "energy_above_hull_meV_per_atom": 0, "magnetic_order": "none"}, "run_times": {"this_property": ["Our DFT code, r²SCAN single point with Bader charges (32 atoms, 75 k-points): 28 s on 16 vCPUs (AMD EPYC)."]}}